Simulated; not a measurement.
{"formula": "AgIn(SeO4)2", "space_group": "R-3", "property": "orbital make-up of the electronic states", "method": {"name": "r²SCAN, with Löwdin's projections of the states", "program": "our DFT code", "known_error": "In our tests on 61 crystals, our DFT code and VASP agreed within 0.05 eV on a centre and 1 point on a share nine times in ten, but another choice of orbitals often changes a share by 10 to 60% of itself, and typically moves a centre by 0.1 eV, or by 0.3 for an early metal's d and 0.7 for a metal's p."}, "notes": ["Our DFT code projects the states on free atoms' orbitals, made orthogonal by Löwdin's method, and our own script averages over energy, so counts and shares are approximate.", "A shell's centre is the mean energy of the middle 80% of its filled states, over all its element's atoms, and its marks are the means around their 10% and 90% points. Its count includes its share of the bonds, so a formally empty shell has one too.", "What a shell has below the lowest energy that is counted, as in the 2s bands of N, O and F, is left out, so its count can be short.", "Energies are from the valence-band top, and states are counted down to −12 eV, or −17 for In 5s. A shell may have gaps between its marks, so its centre is a mean and needn't be a level. Weight in a distant band can pull a mark far out, and the centre too.", "The shares of the highest filled and the lowest empty state are means over any states that are degenerate with them. Those within 0.3 eV can differ, since a flatter band nearby can outweigh that state.", "These states are calculated without spin–orbit coupling, which would split In 5p and Se 4p.", "The remaining notes are on the crystal's structure and ground state.", "r²SCAN puts Cu's and Ag's filled d levels too high, so such a compound's gap is typically 0.8 to 1.5 eV too narrow, and can close."], "caution": "Some of these results are doubtful; see the notes after them.", "structure": {"cell": {"a": 5.011, "c": 22.029}, "sites": [["Ag", "3a", 0, 0, 0], ["In", "3b", 0, 0, 0.5], ["Se", "6c", 0, 0, 0.2508], ["O", "6c", 0, 0, 0.3241], ["O", "18f", -0.001, 0.3107, 0.225]], "relaxed_in": "r²SCAN", "starting_structure": "a calculated one from the Alexandria database"}, "values": {"filled_shells": {"Ag 4d": {"electrons_per_atom": 10.0, "centre_eV": -0.67, "lower_mark_eV": -1.8, "upper_mark_eV": -0.1}, "In 5s": {"electrons_per_atom": 0.5, "centre_eV": -6.39, "lower_mark_eV": -10.2, "upper_mark_eV": -3.1}, "In 5p": {"electrons_per_atom": 0.7, "centre_eV": -5.05, "lower_mark_eV": -9.4, "upper_mark_eV": -2.2}, "Se 4p": {"electrons_per_atom": 1.4, "centre_eV": -5.71, "lower_mark_eV": -6.8, "upper_mark_eV": -3.6}, "O 2p": {"electrons_per_atom": 4.8, "centre_eV": -2.66, "lower_mark_eV": -6.4, "upper_mark_eV": -0.7}}, "shares_within_0.3_eV_of_the_valence_band_top_percent": {"Ag 4d": 56, "O 2p": 42, "Se 4p": 1, "the rest": 1}, "shares_within_0.3_eV_of_the_conduction_band_bottom_percent": {"In 5s": 19, "O 2p": 18, "In 5p": 1, "the rest": 63}, "shares_of_the_highest_filled_state_percent": {"O 2p": 52, "Ag 4d": 46, "Se 4p": 1, "the rest": 1}, "shares_of_the_lowest_empty_state_percent": {"In 5s": 19, "O 2p": 15, "the rest": 66}}, "ground_state": {"method": "r²SCAN", "program": "our DFT code", "energy_above_hull_meV_per_atom": 27, "magnetic_order": "none"}, "notes_on_the_results": {"notes": ["The rest of the states lies in shells that aren't named, such as most elements' outer s, or in no orbital, as between the atoms. At the conduction-band bottom it is so large that the named shells are a poor description. Most metals' empty p shells aren't projected on, so their neighbours' counts and shares take in part of that weight."]}, "run_times": {"this_property": ["Our DFT code, r²SCAN single point with density of states (12 atoms, 6×6×6 k-mesh, 13×13×13 k-mesh for the density of states): 19 s on 16 vCPUs (AMD EPYC)."]}}